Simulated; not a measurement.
{"formula": "Rb3AgCu2Cl8", "space_group": "P-3m1", "property": "band gap", "method": {"name": "HSE06, without phonons or spin–orbit coupling", "program": "The DFT code, with its own PAW data", "known_error": "In our tests on 44 magnetic insulators of 3d metals, HSE06 missed the measured gap, mostly an edge of absorption, by 0.7 eV on average, and was usually too wide."}, "notes": ["The remaining notes are on the crystal's structure and ground state.", "r²SCAN binds monovalent Cu in halides too weakly against divalent Cu and the metal, by 0.3 to 0.5 eV for each Cu atom in our tests against measurement. So it makes the real CuCl, CuBr and CuI unstable, and halides with less Cu too stable.", "Without a U, r²SCAN+rVV10 can turn an insulating oxide or halide with moments into a metal.", "r²SCAN+rVV10 can give a metal moments that are too large, or that the real one lacks, and can choose the wrong order."], "caution": "The crystal's structure or ground state is in some doubt; see the notes after the results.", "structure": {"cell": {"a": 6.941, "c": 9.114}, "sites": [["Rb", "1a", 0, 0, 0], ["Rb", "2d", "1/3", "2/3", 0.3811], ["Ag", "1b", 0, 0, 0.5], ["Cu", "2d", "1/3", "2/3", 0.8019], ["Cl", "2d", "1/3", "2/3", 0.0395], ["Cl", "6i", 0.1674, 0.8326, 0.6825]], "relaxed_in": "r²SCAN+rVV10", "starting_structure": "a calculated one from the Alexandria database"}, "values": {"band_gap_eV": 1.03, "gap_type": null, "least_direct_gap_eV": null, "sizes_of_the_largest_moments_within_atomic_spheres_μB": {"Cu": 0.68}}, "ground_state": {"method": "r²SCAN+rVV10", "program": "dft", "energy_above_hull_meV_per_atom": 53, "band_gap_eV": 0.0, "magnetic_order": "antiferromagnetic"}, "notes_on_the_results": {"notes": ["The band edges were sought over the whole zone, but the least direct gap wasn't.", "HSE06's state is the lowest that the DFT code found in a search among other orbitals, spin states and valences, in the ground state's cell and magnetic order.", "It lies 44 meV per atom below the state that HSE06 reaches without a search, which has no gap.", "Its orbitals appear to be complex ones, which carry currents even without spin–orbit coupling, since the DFT code gave up the symmetry between k and −k for them.", "Exact exchange can favour those in a structure that is held symmetric, whereas a distortion might favour real orbitals, with another gap.", "The search can miss a lower state, and doesn't try orders of the charges or orbitals that need a larger cell.", "The gap is from a k-mesh of 9 points, and changes by under 1% on one of 32.", "The structure was relaxed as a metal's, since r²SCAN+rVV10 leaves it no gap.", "The remaining notes are on the crystal's structure and ground state.", "The Ag ions lie on a symmetry axis and, by a rough count from the net moment, may have their d level partly filled, and no run started from a Jahn–Teller distortion that alternates from ion to ion. So r²SCAN+rVV10 could have missed a gap that needs such a distortion, or an order of the orbitals or charges.", "The ground state's Fermi level lies about 0.2 eV below a gap of about 3.3 eV, with 4 holes between them for every 28 atoms."]}, "run_times": {"this_property": ["HSE06 single point (28 atoms, 9 k-points, spin-polarised): 30 s on 16 vCPUs (Intel Xeon).", "HSE06 search for a lower state of the electrons (28 atoms, 9 k-points, spin-polarised): 22 min on 16 vCPUs (Intel Xeon).", "HSE06 single point with a search for the band edges (28 atoms, 9 k-points, spin-polarised): 1.8 min on 16 vCPUs (Intel Xeon).", "HSE06 single point with a search for the band edges, on a denser k-mesh (28 atoms, 32 k-points, spin-polarised): 4.4 min on 16 vCPUs (Intel Xeon).", "Together these used 7.6 vCPU-hours."]}}